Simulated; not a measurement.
{"formula": "Ba2Au5Zn5", "space_group": "Pmmm", "property": "Mössbauer parameters", "of": {"nucleus": "197Au"}, "method": {"name": "r²SCAN", "program": "dft", "known_error": "Those of linear gold(I) were 11 to 38% too small, and those of square-planar gold(III) up to 1.9 mm/s off, most of all where the measured one is near zero."}, "notes": ["Spin–orbit coupling is left out, which can move the gradients at and beside Au. In our tests it moved some heavy elements' by next to nothing, and Bi's in Bi₂Se₃ by over half.", "The line was fitted to shifts from −1.47 to +2.45 mm/s, so one outside that range may be further off."], "caution": "Some of these results are doubtful; see the notes after them.", "structure": {"cell": {"a": 4.287, "b": 5.7, "c": 10.354}, "sites": [["Ba", "1a", 0, 0, 0], ["Ba", "1g", 0, 0.5, 0.5], ["Au", "1d", 0.5, 0, 0.5], ["Au", "2q", 0, 0, 0.3176], ["Au", "2r", 0, 0.5, 0.1684], ["Zn", "1f", 0.5, 0.5, 0], ["Zn", "4v", 0.5, 0.251, 0.2487]], "relaxed_in": "r²SCAN", "starting_structure": "a calculated one from the Alexandria database"}, "values": {"sites": {"Au1": {"isomer_shift_mm_per_s": null, "quadrupole_splitting_mm_per_s": 2.95, "Vzz_1e21_V_per_m2": 27.8, "asymmetry": 0.03, "Vzz_axis": "along b"}, "Au2": {"isomer_shift_mm_per_s": null, "quadrupole_splitting_mm_per_s": -1.29, "Vzz_1e21_V_per_m2": -12.0, "asymmetry": 0.33, "Vzz_axis": "along a"}, "Au3": {"isomer_shift_mm_per_s": null, "quadrupole_splitting_mm_per_s": -1.1, "Vzz_1e21_V_per_m2": -9.95, "asymmetry": 0.51, "Vzz_axis": "along a"}}}, "ground_state": {"method": "r²SCAN", "program": "dft", "energy_above_hull_meV_per_atom": 96, "magnetic_order": "none"}, "notes_on_the_results": {"notes": ["The parameters are for atoms at rest. Velocities are for the γ ray of 77.3 keV. The splitting has the sign of eQVzz, for the ground level's tabulated quadrupole moment Q of +547 mb (Stone, IAEA, INDC(NDS)-0833, 2021). A site's number counts its element's sites in the structure's order.", "At Au1 the isomer shift comes out as +3.10 mm/s.", "At Au2 the isomer shift comes out as +3.72 mm/s.", "At Au3 the isomer shift comes out as +4.15 mm/s.", "At Au3, a coarser mesh of k-points changes the quadrupole splitting by 0.06 mm/s.", "By Löwdin's projections in the DFT code, Au1's d orbitals hold 9.75 electrons, and dxy + dx²−y² − (dxz + dyz)/2 − dz² is −0.01, with z along the axis of Vzz; Au2's d orbitals hold 9.74 electrons, and dxy + dx²−y² − (dxz + dyz)/2 − dz² is +0.03, with z along the axis of Vzz; Au3's d orbitals hold 9.74 electrons, and dxy + dx²−y² − (dxz + dyz)/2 − dz² is +0.02, with z along the axis of Vzz. These counts move charge from anions to cations, so they compare only between sites with like neighbours, and to about 0.03 electron. A positive imbalance makes Vzz more positive, but uneven p orbitals, which aren't counted, often outweigh it.", "The isomer shift is against a source in Pt, from the density at the nucleus by a straight line that is fitted to the measured shifts of 12 sites. It misses those by nearly a fifth of their range, so the shift isn't given as a value.", "The remaining notes are on the crystal's structure and ground state.", "The crystal lies 96 meV per atom above another structure of this formula, one built by analogy with a form of Ba₂Ag₅Al₅, in space group Amm2."]}, "run_times": {"this_property": ["r²SCAN single point with electric field gradients (12 atoms, 780 k-points): 64 s on 4 vCPUs (Intel Xeon).", "r²SCAN single point with electric field gradients on a coarser k-mesh as a check (12 atoms, 378 k-points): 95 s on 4 vCPUs (Intel Xeon).", "r²SCAN single point (12 atoms, 378 k-points): 29 s on 16 vCPUs (Intel Xeon).", "Together these used 18 vCPU-minutes."]}}